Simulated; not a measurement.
{"formula": "BaSr3O4", "space_group": "Cmmm", "property": "pair of antisites", "of": {"defect": "Ba and Sr on each other's sites", "charge": 0}, "method": {"name": "r²SCAN supercell, relaxed in a fixed cell", "program": "dft", "known_error": "It wasn't checked against measurement; in our tests larger cells changed it by up to 0.52 eV, and may change it by more where the two atoms aren't neighbours or leave their sites."}, "notes": ["Two nearby atoms of unlike elements, from among Ba and Sr, were exchanged in a supercell of 64 atoms that repeats every 10.5 Å, and all atoms were relaxed in the fixed cell.", "Only the neutral defect was calculated, though in a crystal with a gap a charged one may cost less.", "An element's sites are numbered in the order in which the structure lists them.", "The remaining notes are on the crystal's structure and ground state.", "The gap in r²SCAN is typically 20 to 30% too narrow, by our tests."], "caution": "The crystal's structure or ground state is in some doubt; see the notes after the results.", "structure": {"cell": {"a": 7.45, "b": 10.521, "c": 3.715}, "sites": [["Ba", "2a", 0, 0, 0], ["Sr", "2b", 0.5, 0, 0], ["Sr", "4f", 0.25, 0.25, 0.5], ["O", "4h", 0.261, 0, 0.5], ["O", "4i", 0, 0.255, 0]], "relaxed_in": "r²SCAN", "starting_structure": "a calculated one from the Alexandria database"}, "values": {"energy_to_exchange_two_nearby_atoms_eV": -0.15}, "ground_state": {"method": "r²SCAN", "program": "dft", "energy_above_hull_meV_per_atom": 26, "magnetic_order": "none"}, "notes_on_the_results": {"notes": ["The cheapest pair is Ba–Sr2 (3.72 Å), whose exchange takes −0.15 eV. Since that is below zero, the crystal is lower with some atoms exchanged than in this order.", "The mean distance to the atoms that were nearest to each site goes from 2.69 to 2.60 Å with Sr on Ba's site (6 O) and from 2.63 to 2.72 Å with Ba on Sr2's site (6 O).", "The crystal's gap in r²SCAN is 3.17 eV, and the swap leaves no level deep in it, and no free electrons or holes.", "A learned potential (PET-OMat) gave DFT its first guesses, and found no other low minimum by pushing the atoms around this pair, leaving aside any in which it goes back. Also relaxed: Ba–Sr1 (3.72 Å), 0.27 eV higher.", "The remaining notes are on the crystal's structure and ground state.", "Learned potentials relaxed some other structures of this formula and put them higher, and DFT didn't calculate them, so one may still be lower."]}, "run_times": {"this_property": ["The learned potential PET-OMat, relaxations of a supercell with an antisite pair (64 atoms, 2 defect positions): 22 s on 16 vCPUs (Intel Xeon).", "r²SCAN relaxation in a fixed cell, 3 runs (64 atoms, 9 k-points, 4 steps): 26 to 41 s each on 16 vCPUs (Intel Xeon), summing to 95 s.", "r²SCAN single point, 5 runs (64 atoms): from 29 s (16 k-points) to 60 s (9 k-points, spin-polarised) on 16 vCPUs (Intel Xeon), summing to 3.7 min.", "r²SCAN single point, 2 runs (8 atoms): 7 s (72 k-points) and 8 s (128 k-points) on 4 vCPUs (Intel Xeon).", "Together these used 91 vCPU-minutes.", "Its runs, timed or not, include those on the perfect crystal."]}}